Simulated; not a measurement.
{"material": "amorphous SiO₂/largely crystalline HfO₂ with an oxide layer of 75% Li and 25% Th", "family": "dipole layers between amorphous silica and largely crystalline hafnia", "design": {"dopant": "Th", "codopant": "Li", "share": 75}, "added_cations_1e14_per_cm2": {"Li": 5.44, "Th": 1.81}, "method": "Learned potentials made this structure. NEP89 quenched the two films, and PET-MAD relaxed them, and then, with every mass set to 25 u, melted the middle of the stack at 5000 K, held it at 3200 K for 4.5 ps, cooled it to 1400 K in 9 ps and then to 100 K, and relaxed it. r²SCAN at 500 eV (PAW, Γ point, dipole correction) then relaxed it for up to 12 steps, towards 0.12 eV/Å. Atoms tagged 0 stayed where the potentials put them, and those tagged 2 moved as one body. The undoped stacks' and crystalline oxides' values were calculated beforehand in the DFT code, with the same PAW files. A threshold shift is the vacuum step of a blank, which is the same stack with a layer of HfO₂, less this stack's.", "check_against_measurements": "This method missed its check: for six elements, differences between mean shifts were 0.32 V off, where 0.25 was allowed and predicting no change gives 0.44. That supports a large change's direction, and not its size. The other quantities are unchecked. No measured shift was compared for Li. No measured shift was compared for Th.", "limits": "There is no silicon channel, gate metal or fixed charge, and the layer was put at the interface by hand. The potentials have no explicit long-range electrostatics. PET-MAD's energies favour large dipoles more than r²SCAN's do, so it probably exaggerates differences between layers. The slab's free faces can set its gap. The melt's height is fixed by an assumed volume for each oxide, which the added thickness mostly repeats.", "note": "This is one small glass. Its step scatters from glass to glass by 0.6 to 1.2 V, depending on the layer, so only the mean of many is a prediction. A state's shares are as the DFT code divides it among the atoms, and another division would give other shares.", "zero_of_the_shifts": "The blank only adds HfO₂ to HfO₂, which should shift nothing, yet its vacuum step lies 0.26 ± 0.05 V from that of the stack with no layer, for an unknown cause. So the zero of these shifts is unsure by about that much, and those from the blank were mostly more negative than the measured ones.", "threshold_shift_of_all_cells_V": {"mean": -0.895, "standard_error": 0.072, "cells": 128, "mean_from_the_stack_with_no_layer": -0.631}, "r2SCAN": {"vacuum_step_hafnia_less_silica_eV": -0.203, "slab_gap_eV": 4.266, "highest_filled_state_shares": {"O": 0.95, "Si": 0.0, "Hf": 0.05, "Li": 0.0, "Th": 0.0}, "lowest_empty_state_shares": {"O": 0.63, "Si": 0.22, "Hf": 0.08, "Li": 0.05, "Th": 0.03}, "threshold_shift_V": -1.185, "largest_force_left_eV_per_angstrom": 0.091, "dopants": {"Li": {"effective_coordination_number": 3.18, "oxygen_bond_angstrom": 1.936, "share_of_its_oxygens_on_Si": 0.39, "share_of_its_oxygens_on_Hf": 0.72}, "Th": {"effective_coordination_number": 5.53, "oxygen_bond_angstrom": 2.326, "share_of_its_oxygens_on_Si": 0.42, "share_of_its_oxygens_on_Hf": 0.58}}, "Si_O_Si_bridges": 42, "oxygens_on_one_Si": 12, "O_O_bonds": 0}, "structure_from_the_learned_potentials": {"cell_angstrom": [10.5, 10.5, 28.0], "elements": "O O O Si O O Si Si O O O O O O Si O O Si Si O O O Si O O Si Si Si Si O O O Si Si O O O O O O O O O Si O Si O O O O O O Si Si Si O Si O Si O Si O O Si O Si Si O O O O O O O Hf O O O Hf O O O Hf O O O O Hf Hf Hf O Hf Hf Hf O Hf Hf O Hf O Hf Hf O O O Hf Hf O O O O O Hf O O O Hf O O O Hf Hf O Hf O Hf Hf O O O O O O O O O Hf O O O O O O O Li Li Th O Li Li Li O Th O O O O Li O", "tags": "001010111011001110000110000011110101011110001100110011000111111100001100212122211211121222112121112111212212211112122212222121111112221122221212111111111111111", "positions_angstrom": [[1.993, 1.491, 8.838], [4.124, 2.274, 7.441], [9.624, 10.362, 12.804], [9.264, 4.665, 5.917], [8.574, 9.672, 10.464], [5.684, 2.677, 5.41], [4.679, 9.598, 9.542], [0.672, 3.55, 13.146], [7.872, 1.476, 9.691], [8.797, 4.752, 7.471], [9.546, 8.302, 15.027], [0.599, 5.73, 9.647], [2.145, 7.383, 7.901], [10.11, 0.345, 8.593], [5.25, 4.074, 9.875], [7.56, 8.784, 12.757], [3.75, 3.409, 9.629], [0.971, 0.713, 7.831], [4.201, 2.12, 5.835], [4.209, 0.537, 5.473], [8.827, 8.846, 5.926], [0.799, 1.894, 13.031], [8.612, 0.127, 9.15], [0.707, 1.694, 6.548], [6.186, 9.282, 5.906], [2.077, 8.446, 6.668], [9.853, 7.606, 6.236], [4.667, 9.713, 6.294], [4.732, 1.672, 14.179], [3.412, 7.017, 12.08], [4.751, 5.47, 10.454], [5.98, 2.925, 10.802], [0.854, 7.152, 8.866], [8.565, 3.998, 14.958], [7.365, 2.613, 7.54], [2.082, 4.124, 13.658], [4.688, 10.034, 7.883], [3.148, 9.749, 10.066], [1.773, 9.73, 12.525], [1.067, 8.183, 10.188], [1.288, 6.287, 16.4], [10.065, 7.369, 7.863], [2.804, 2.816, 5.262], [7.881, 3.848, 8.458], [5.517, 0.333, 10.179], [6.593, 1.42, 10.706], [1.689, 9.894, 7.273], [1.978, 3.761, 7.539], [9.099, 6.012, 11.373], [6.412, 4.478, 8.827], [3.549, 8.567, 5.993], [7.71, 10.076, 7.93], [0.573, 0.436, 12.402], [9.92, 4.918, 10.561], [2.926, 2.761, 8.408], [8.186, 3.61, 5.244], [1.425, 3.113, 6.154], [5.142, 8.148, 10.267], [8.208, 10.042, 12.039], [7.24, 0.86, 12.077], [4.83, 6.837, 11.344], [7.909, 5.498, 14.628], [4.888, 3.003, 13.231], [1.767, 9.543, 10.831], [9.304, 6.249, 5.5], [7.235, 2.443, 5.918], [7.643, 9.903, 6.319], [7.726, 0.898, 5.628], [8.912, 3.91, 9.743], [0.311, 4.02, 11.616], [0.268, 4.088, 5.583], [0.856, 7.983, 5.685], [8.281, 4.878, 22.704], [7.169, 8.655, 18.165], [1.737, 3.125, 22.328], [7.184, 1.09, 17.998], [8.279, 1.379, 22.699], [0.266, 10.126, 20.942], [9.652, 8.375, 21.229], [6.27, 3.408, 17.996], [0.864, 6.78, 13.29], [0.264, 3.127, 20.941], [3.409, 9.931, 15.032], [6.507, 6.102, 17.821], [9.508, 8.379, 19.194], [2.988, 10.133, 20.745], [5.659, 1.815, 15.49], [1.738, 10.126, 22.33], [1.738, 6.625, 22.324], [6.988, 6.626, 22.332], [1.798, 8.826, 15.402], [2.492, 3.106, 18.621], [4.404, 8.378, 21.226], [2.935, 10.083, 18.658], [3.032, 8.378, 22.696], [8.506, 10.098, 18.565], [8.112, 6.912, 18.618], [5.925, 6.305, 12.487], [6.985, 3.125, 22.328], [4.111, 8.339, 19.142], [8.146, 3.007, 18.544], [0.116, 4.94, 17.356], [0.589, 1.377, 22.756], [4.264, 1.315, 19.128], [3.032, 4.875, 22.694], [9.652, 1.376, 21.229], [6.096, 4.633, 13.71], [5.841, 8.38, 22.756], [5.514, 3.125, 20.938], [3.852, 6.606, 17.011], [9.913, 10.103, 17.164], [4.296, 8.244, 14.55], [5.339, 1.616, 17.409], [2.99, 6.628, 20.74], [1.486, 5.033, 18.829], [5.516, 6.628, 20.942], [4.399, 1.375, 21.228], [0.591, 4.879, 22.754], [10.036, 3.976, 14.238], [8.24, 10.126, 20.745], [6.987, 10.126, 22.328], [9.65, 4.876, 21.229], [8.282, 8.376, 22.702], [5.036, 4.946, 17.262], [0.591, 8.373, 22.755], [2.726, 6.746, 18.62], [0.183, 8.328, 16.614], [1.771, 1.198, 18.621], [1.693, 8.49, 18.219], [1.075, 3.192, 17.069], [4.917, 5.073, 15.162], [8.238, 6.626, 20.746], [0.266, 6.626, 20.934], [5.84, 4.876, 22.753], [9.426, 1.52, 19.086], [9.197, 4.772, 18.992], [4.403, 4.876, 21.224], [5.838, 1.376, 22.755], [2.985, 3.122, 20.741], [3.031, 1.378, 22.704], [4.041, 4.92, 19.073], [8.236, 3.13, 20.744], [9.443, 6.686, 17.175], [5.518, 10.127, 20.936], [5.455, 7.929, 17.763], [0.262, 1.318, 17.587], [9.134, 7.113, 13.367], [8.847, 3.722, 16.565], [1.638, 6.675, 11.581], [3.267, 3.356, 12.444], [2.436, 2.95, 15.61], [4.056, 10.332, 16.919], [2.734, 6.639, 14.53], [3.81, 3.137, 17.11], [4.889, 0.154, 13.622], [0.762, 0.343, 10.775], [7.472, 3.172, 14.143], [5.779, 9.004, 13.501], [3.16, 1.499, 14.69]]}, "structure_after_r2SCAN": {"cell_angstrom": [10.5, 10.5, 28.0], "elements": "O O O Si O O Si Si O O O O O O Si O O Si Si O O O Si O O Si Si Si Si O O O Si Si O O O O O O O O O Si O Si O O O O O O Si Si Si O Si O Si O Si O O Si O Si Si O O O O O O O Hf O O O Hf O O O Hf O O O O Hf Hf Hf O Hf Hf Hf O Hf Hf O Hf O Hf Hf O O O Hf Hf O O O O O Hf O O O Hf O O O Hf Hf O Hf O Hf Hf O O O O O O O O O Hf O O O O O O O Li Li Th O Li Li Li O Th O O O O Li O", "tags": "001010111011001110000110000011110101011110001100110011000111111100001100212122211211121222112121112111212212211112122212222121111112221122221212111111111111111", "positions_angstrom": [[1.993, 1.491, 8.838], [4.124, 2.274, 7.441], [9.568, 10.387, 12.763], [9.264, 4.665, 5.917], [8.545, 9.689, 10.456], [5.684, 2.677, 5.41], [4.656, 9.66, 9.531], [0.528, 3.638, 13.08], [7.884, 1.497, 9.666], [8.797, 4.752, 7.471], [9.417, 8.461, 14.761], [0.615, 5.73, 9.614], [2.145, 7.383, 7.901], [10.11, 0.345, 8.593], [5.248, 4.116, 9.816], [7.432, 8.847, 12.692], [3.75, 3.418, 9.618], [0.971, 0.713, 7.831], [4.201, 2.12, 5.835], [4.209, 0.537, 5.473], [8.827, 8.846, 5.926], [0.59, 1.983, 12.985], [8.608, 0.138, 9.146], [0.707, 1.694, 6.548], [6.186, 9.282, 5.906], [2.077, 8.446, 6.668], [9.853, 7.606, 6.236], [4.667, 9.713, 6.294], [4.5, 1.81, 13.857], [3.305, 7.03, 11.911], [4.714, 5.528, 10.322], [6.024, 2.992, 10.728], [0.854, 7.152, 8.866], [8.344, 4.066, 14.748], [7.365, 2.613, 7.54], [1.917, 4.222, 13.618], [4.688, 10.034, 7.883], [3.132, 9.812, 10.089], [1.753, 9.844, 12.559], [1.056, 8.221, 10.169], [1.11, 6.51, 16.375], [10.065, 7.369, 7.863], [2.804, 2.816, 5.262], [7.881, 3.848, 8.458], [5.503, 0.401, 10.133], [6.591, 1.473, 10.667], [1.689, 9.894, 7.273], [1.978, 3.761, 7.539], [9.021, 6.066, 11.204], [6.418, 4.518, 8.768], [3.549, 8.567, 5.993], [7.71, 10.076, 7.93], [0.492, 0.505, 12.374], [9.888, 4.955, 10.487], [2.926, 2.761, 8.408], [8.186, 3.61, 5.244], [1.425, 3.113, 6.154], [5.11, 8.202, 10.193], [8.147, 10.088, 12.018], [7.224, 0.928, 12.044], [4.751, 6.894, 11.223], [7.661, 5.561, 14.501], [4.661, 3.163, 12.937], [1.757, 9.577, 10.85], [9.304, 6.249, 5.5], [7.235, 2.443, 5.918], [7.643, 9.903, 6.319], [7.726, 0.898, 5.628], [8.921, 3.88, 9.718], [0.295, 4.08, 11.528], [0.268, 4.088, 5.583], [0.856, 7.983, 5.685], [7.952, 5.084, 22.373], [6.899, 8.834, 17.79], [1.408, 3.331, 21.997], [6.852, 1.275, 17.732], [7.95, 1.585, 22.369], [-0.064, 10.332, 20.612], [9.323, 8.582, 20.898], [5.987, 3.581, 17.643], [0.707, 6.839, 13.158], [-0.066, 3.334, 20.61], [3.123, 10.081, 14.678], [6.23, 6.279, 17.54], [9.226, 8.581, 18.836], [2.659, 10.339, 20.414], [5.426, 1.977, 15.165], [1.408, 10.332, 21.999], [1.409, 6.831, 21.993], [6.659, 6.832, 22.001], [1.59, 8.959, 15.253], [2.225, 3.239, 18.302], [4.075, 8.584, 20.895], [2.647, 10.265, 18.323], [2.703, 8.584, 22.365], [8.195, 10.297, 18.228], [7.832, 7.1, 18.284], [5.865, 6.399, 12.338], [6.655, 3.331, 21.998], [3.818, 8.529, 18.805], [7.828, 3.176, 18.263], [-0.142, 5.097, 17.156], [0.26, 1.583, 22.425], [3.925, 1.56, 18.795], [2.703, 5.081, 22.364], [9.322, 1.582, 20.898], [5.909, 4.718, 13.508], [5.511, 8.586, 22.426], [5.184, 3.331, 20.607], [3.626, 6.809, 16.695], [9.606, 10.32, 16.832], [4.081, 8.419, 14.294], [5.032, 1.786, 17.072], [2.661, 6.834, 20.409], [1.19, 5.156, 18.623], [5.187, 6.834, 20.611], [4.07, 1.581, 20.898], [0.262, 5.085, 22.423], [9.832, 4.162, 14.055], [7.91, 10.332, 20.414], [6.658, 10.332, 21.998], [9.32, 5.083, 20.898], [7.953, 8.582, 22.371], [4.779, 5.118, 16.984], [0.262, 8.58, 22.424], [2.415, 6.911, 18.275], [-0.099, 8.522, 16.435], [1.456, 1.363, 18.261], [1.389, 8.693, 18.007], [0.832, 3.4, 16.737], [4.677, 5.211, 14.89], [7.909, 6.832, 20.415], [-0.063, 6.832, 20.604], [5.51, 5.082, 22.422], [9.126, 1.709, 18.762], [8.893, 4.967, 18.697], [4.074, 5.082, 20.893], [5.509, 1.582, 22.424], [2.656, 3.328, 20.41], [2.701, 1.584, 22.373], [3.748, 5.123, 18.744], [7.906, 3.336, 20.414], [9.168, 6.826, 16.848], [5.189, 10.333, 20.605], [5.166, 8.12, 17.433], [-0.062, 1.544, 17.238], [8.97, 7.126, 13.245], [8.612, 3.774, 16.338], [1.527, 6.674, 11.508], [3.055, 3.653, 12.231], [2.247, 3.131, 15.309], [3.771, 10.534, 16.587], [2.551, 6.785, 14.45], [3.537, 3.317, 16.779], [4.674, 0.311, 13.274], [0.732, 0.362, 10.766], [7.309, 3.247, 13.858], [5.633, 9.184, 13.377], [2.936, 1.645, 14.369]]}, "run_times": ["melt and quench of 2 cells with the learned potential PET-MAD, 64 runs (159 atoms): 2,558 to 6,768 s each on 4 vCPUs (AMD EPYC, Intel Xeon).", "r²SCAN relaxation, 128 runs (159 atoms): 116 to 1,027 s each on 16 vCPUs (AMD EPYC, Intel Xeon).", "HSE06 single point, 4 runs (159 atoms): 545 to 753 s each on 16 vCPUs (Intel Xeon)."]}